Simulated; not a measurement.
{"formula": "Na2Ag2ThTe4", "space_group": "C2/m", "property": "refractive index and optical absorption", "method": {"name": "r²SCAN+rVV10 by independent particles, moved to HSE06's gap, without excitons, local fields, phonons or spin–orbit coupling", "program": "dft", "known_error": "In our tests on 54 crystals with direct gaps over 1.2 eV, it missed the refractive index measured below the gap by 3% on average, while Abbe numbers were about a quarter too high, and absorption near the edge was often only half the measured."}, "notes": ["If p, d or f levels of Te form a band edge, spin–orbit coupling mixes them, which can brighten a weak or forbidden transition, though not one that parity forbids, and can shrink the spread between polarisations.", "The onsets share the error of HSE06's gap. In our tests on 80 compounds of Cu or Ag, HSE06 missed the measured gap by 0.35 eV on average, and was usually too narrow.", "The remaining notes are on the crystal's structure and ground state.", "r²SCAN+rVV10 puts Cu's and Ag's filled d levels too high, so such a compound's gap is typically 0.6 to 1.1 eV too narrow, and can close."], "caution": "Some of these results are doubtful; see the notes after them.", "values": {"refractive_index_at_long_wavelengths": 2.84, "electronic_permittivity": 8.09, "refractive_index_at_589_nm": 3.49, "refractive_index_at_589_nm_by_polarisation": {"at 45° from a": 3.24, "along b": 3.52, "at 20° from c": 3.71}, "birefringence_at_long_wavelengths": 0.073, "birefringence_at_589_nm": 0.47, "abbe_number": null, "onset_of_direct_absorption_at_1_per_μm_eV": 1.8, "onset_above_band_gap_eV": 0.75, "onset_of_direct_absorption_at_10_per_μm_eV": 2.62, "direct_absorption_at_589_nm_per_μm": 4.4, "efficiency_of_an_ideal_solar_cell_0.5_μm_thick_by_direct_absorption_percent": 14.2}, "structure": {"cell": {"a": 15.948, "b": 4.441, "c": 8.235, "beta": 115.06}, "sites": [["Na", "4i", 0.1338, 0, 0.568], ["Ag", "4i", 0.3118, 0, 0.0007], ["Th", "2a", 0, 0, 0], ["Te", "4i", 0.2147, 0, 0.2339], ["Te", "4i", 0.4957, 0, 0.2648]], "relaxed_in": "r²SCAN+rVV10", "starting_structure": "a calculated one from the Alexandria database"}, "ground_state": {"method": "r²SCAN+rVV10", "program": "dft", "energy_above_hull_meV_per_atom": 8, "magnetic_order": "none"}, "notes_on_the_results": {"notes": ["Every transition is moved up by 0.23 eV, which makes the least direct gap 1.05 eV, as in HSE06. That is also its band gap.", "The transition across r²SCAN+rVV10's least direct gap, at Γ, is forbidden or nearly so: its Kane energy 2|p|²/m is under 0.01 eV. The first transition at that point whose mean Kane energy is 1 eV or more lies 1.02 eV higher.", "Direct absorption that is under 1 per μm, but can still matter in a thick piece, begins at the least direct gap of 1.05 eV.", "Some polarisation reaches 1 per μm at 1.69 eV, and at 2.11 eV all of them do, a spread of 0.42 eV. The first polarisation lies at 45° from a and the last nearly perpendicular to the bc plane, 17° apart.", "Up to 8 eV, the mean ε₂, smoothed by 0.1 eV, has peaks of 12 at 3.3 eV and 9.5 at 5.4 eV.", "Light of 589 nm lies above the direct gap, so the index there is the real part of a complex one, which we haven't tested and which can change fast with the wavelength. The mean index rises by 0.4038 from 656 to 486 nm, for an Abbe number of 6.2, which doesn't count, since the crystal absorbs at or near those wavelengths.", "Sunlight (AM1.5G) offers 45.7 mA/cm² above the band gap of 1.05 eV, of which a film 500 nm thick on a mirror, with no reflection at its front, absorbs 20.9. With only the radiative loss of a perfect absorber with that gap, a film's efficiency would be 14.2%.", "Spin–orbit coupling, which is left out, narrows the least direct gap by 0.08 eV, and may move the onsets by as much."]}, "run_times": {"this_property": ["HSE06 single point with band energies (9 atoms, 72 k-points, bands at 2 k-points): 17 s on 16 vCPUs (AMD EPYC).", "HSE06 single point (9 atoms, 72 k-points): 39 s on 16 vCPUs (Intel Xeon).", "r²SCAN+rVV10 single point with independent-particle optics (9 atoms, 135 k-points, 125 bands, k·p interpolation between the k-points): 2.5 min on 4 vCPUs (Intel Xeon).", "r²SCAN+rVV10 single point with independent-particle optics (9 atoms, 135 k-points, 1 k-point for the optics, 27 empty bands): 70 s on 4 vCPUs (Intel Xeon).", "Together these used 30 vCPU-minutes."]}}